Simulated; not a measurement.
{"formula": "Ni5PdTe12", "space_group": "C2/m", "property": "orbital make-up of the electronic states", "method": {"name": "r²SCAN+rVV10, with Löwdin's projections of the states", "program": "our DFT code", "known_error": "In our tests on 61 crystals, our DFT code and VASP agreed within 0.05 eV on a centre and 1 point on a share nine times in ten, but another choice of orbitals often changes a share by 10 to 60% of itself, and typically moves a centre by 0.1 eV, or by 0.3 for an early metal's d and 0.7 for a metal's p."}, "notes": ["Our DFT code projects the states on free atoms' orbitals, made orthogonal by Löwdin's method, and our own script averages over energy, so counts and shares are approximate.", "A shell's centre is the mean energy of the middle 80% of its filled states, over all its element's atoms, and its marks are the means around their 10% and 90% points. Its count includes its share of the bonds, so a formally empty shell has one too.", "Energies are from the Fermi level, and states are counted down to −12 eV, or −17 for Te 5s and Te 5p. A shell may have gaps between its marks, so its centre is a mean and needn't be a level. Weight in a distant band can pull a mark far out, and the centre too.", "Densities of states are of both spins, and are converged to about 5%, except beside narrow peaks and in dips. Those at the Fermi level are averaged over about 0.1 eV, so beside a steep edge they take in its tail.", "The rest of the states lies in shells that aren't named, such as most elements' outer s, or in no orbital, as between the atoms. Most metals' empty p shells aren't projected on, so their neighbours' counts and shares take in part of that weight.", "These states are calculated without spin–orbit coupling, which would split Te 5p."], "structure": {"cell": {"a": 6.66, "b": 11.55, "c": 11.295, "beta": 101.09}, "sites": [["Ni", "2a", 0, 0, 0], ["Ni", "4g", 0, 0.3329, 0], ["Ni", "4h", 0, 0.1669, 0.5], ["Pd", "2d", 0, 0.5, 0.5], ["Te", "4i", 0.1122, 0, 0.379], ["Te", "4i", 0.2954, 0, 0.8832], ["Te", "8j", 0.1342, 0.326, 0.3786], ["Te", "8j", 0.2054, 0.1665, 0.1187]], "relaxed_in": "r²SCAN+rVV10", "starting_structure": "a calculated one from the Alexandria database"}, "values": {"filled_shells": {"Ni 3d": {"electrons_per_atom": 8.8, "centre_eV": -2.65, "lower_mark_eV": -4.1, "upper_mark_eV": -1.6}, "Pd 4d": {"electrons_per_atom": 9.1, "centre_eV": -4.09, "lower_mark_eV": -5.6, "upper_mark_eV": -2.4}, "Te 5s": {"electrons_per_atom": 1.9, "centre_eV": -11.79, "lower_mark_eV": -13.2, "upper_mark_eV": -7.6}, "Te 5p": {"electrons_per_atom": 4.2, "centre_eV": -3.55, "lower_mark_eV": -6.0, "upper_mark_eV": -1.0}}, "states_at_the_fermi_level_per_eV_per_atom": 0.46, "mean_states_per_eV_per_atom_in_ranges_from_the_fermi_level": {"−1.5 to 0 eV": 0.47, "−0.3 to 0 eV": 0.41, "0 to 0.3 eV": 0.53, "0 to 1.5 eV": 0.7}, "shares_at_the_fermi_level_percent": {"Te 5p": 64, "Ni 3d": 27, "Te 5s": 3, "Pd 4d": 2, "the rest": 4}, "states_at_the_fermi_level_per_eV_per_atom_of_its_element": {"Ni 3d": 0.44, "Pd 4d": 0.2, "Te 5s": 0.019, "Te 5p": 0.44}}, "ground_state": {"method": "r²SCAN+rVV10", "program": "our DFT code", "energy_above_hull_meV_per_atom": 13, "magnetic_order": "none"}, "notes_on_the_results": {"notes": ["Within 1.5 eV of the Fermi level the density of states, per eV and atom and averaged over about 0.1 eV, is highest (0.95) at the lower end of that range. Within 1.5 eV of the Fermi level it is lowest (0.32) at −0.45 eV."]}, "run_times": {"this_property": ["Our DFT code, r²SCAN+rVV10 single point with density of states (18 atoms, 144 k-points, 864-point k-mesh for the density of states): 1.7 min on 16 vCPUs (AMD EPYC)."]}}